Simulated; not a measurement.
{"formula": "CdSnTeO6", "space_group": "P321", "property": "electric field gradients and quadrupole couplings", "method": {"name": "r²SCAN", "program": "dft", "known_error": "In our tests on 74 crystals, 83 quadrupole couplings of various elements lay typically 10% from the measured ones, and within 25% four times in five, though small ones can be far off."}, "notes": ["The gradients are for atoms at rest. Vzz is the tensor's principal value of largest size. A coupling is the size of eQVzz/h, for the isotope's tabulated quadrupole moment Q (Stone, IAEA, INDC(NDS)-0833, 2021). A site's number counts its element's sites in the structure's order.", "Spin–orbit coupling is left out, which can move the gradients at and beside Sn and Te. In our tests it moved some heavy elements' by next to nothing, and Bi's in Bi₂Se₃ by over half.", "The remaining notes are on the crystal's structure and ground state.", "The gap of an oxide of Zn, Cd, In or tetravalent Sn in r²SCAN is often half the real one."], "caution": "Some of these results are doubtful; see the notes after them.", "values": {"sites": {"Cd": {"Vzz_1e21_V_per_m2": -2.4, "asymmetry": 0.24}, "Sn": {"Vzz_1e21_V_per_m2": -2.5, "asymmetry": 0.39}, "Te1": {"Vzz_1e21_V_per_m2": -2.9, "asymmetry": 0.0}, "Te2": {"Vzz_1e21_V_per_m2": 3.64, "asymmetry": 0.0}, "O1": {"Vzz_1e21_V_per_m2": 12.2, "asymmetry": 0.81, "Vzz_axis": "at 17° to its shortest bond (to Te)", "isotope": "17O", "quadrupole_coupling_size_MHz": 7.55, "highest_NQR_line_MHz": 2.06}, "O2": {"Vzz_1e21_V_per_m2": 10.3, "asymmetry": 1.0, "isotope": "17O", "quadrupole_coupling_size_MHz": 6.41, "highest_NQR_line_MHz": 1.7}, "O3": {"Vzz_1e21_V_per_m2": 10.4, "asymmetry": 0.98, "isotope": "17O", "quadrupole_coupling_size_MHz": 6.46, "highest_NQR_line_MHz": 1.71}}}, "structure": {"cell": {"a": 8.905, "c": 4.942}, "sites": [["Cd", "3e", 0.3755, 0, 0], ["Sn", "3f", 0.7028, 0, 0.5], ["Te", "1a", 0, 0, 0], ["Te", "2d", "1/3", "2/3", 0.4946], ["O", "6g", 0.0974, 0.2036, 0.2252], ["O", "6g", 0.1293, 0.5989, 0.2798], ["O", "6g", 0.2273, 0.771, 0.7111]], "relaxed_in": "r²SCAN", "starting_structure": "a guess, made by putting other elements into another crystal's structure, and relaxing or resizing it with learned potentials"}, "ground_state": {"method": "r²SCAN", "program": "dft", "energy_above_hull_meV_per_atom": 0, "magnetic_order": "none"}, "notes_on_the_results": {"notes": ["By Löwdin's projections, O1's p orbital along the axis of Vzz holds 1.48 electrons, and the two across it 1.82 each on average; O2's p orbital along the axis of Vzz holds 1.52 electrons, and the two across it 1.80 each on average; O3's p orbital along the axis of Vzz holds 1.51 electrons, and the two across it 1.80 each on average. These counts move charge from anions to cations, so they compare only between sites with like neighbours, and to about 0.03 electron. In our tests such counts followed large changes of a gradient, but not always those of about 10%.", "Where the asymmetry is near 1, Vzz's sign and axis say little.", "The remaining notes are on the crystal's structure and ground state.", "An estimate puts this formula's other structure higher. It rests on a stored DFT result in the DFT code's r²SCAN+rVV10, shifted by a fit to the scale of the DFT code's r²SCAN. Only the shift depends on a structure that a learned potential relaxed."]}, "run_times": {"this_property": ["r²SCAN single point with electric field gradients (27 atoms, 144 k-points): 26 s on 16 vCPUs (Intel Xeon).", "r²SCAN single point (27 atoms, 144 k-points): 14 s on 16 vCPUs (AMD EPYC).", "Together these used 11 vCPU-minutes."]}}